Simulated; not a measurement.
{"formula": "PaCuSi", "space_group": "P6_3/mmc", "property": "optical response and colour of a metal", "method": {"name": "r²SCAN", "program": "dft", "known_error": "In our tests on 21 metals, its reflectance near 633 nm missed the measured one by 4 percentage points in the median, but by 19 to 28 in copper, TiN and AuAl₂, and in an earlier test by 38 in VN."}, "notes": ["The spectrum is that of independent particles, without local fields or spin–orbit coupling. The free electrons' damping isn't calculated, but taken as 0.1 eV. The transitions between bands are smeared by 0.1 eV, and their lifetimes, which would smooth peaks and dips, are left out.", "A reflectance is a flat surface's at normal incidence, and the colour is that of its mirror reflection in daylight. They and ε are means over polarisations. The film is free-standing and has that mean ε, and the sunlight is AM1.5G. The sphere is far smaller than the wavelength, and a value for a range is a mean over photon energy.", "r²SCAN puts the filled d bands of Cu too high, so any transitions from them begin too low, in a true metal by some tenths of an eV. Correlation, which makes the electrons of a narrow f band heavier, is left out, so the real plasma energies are probably lower. r²SCAN misplaces the f levels of Pa, so the transitions from or to them are unreliable.", "The lowest plasmon is taken as the first energy at which ε₁ rises through zero with an ε₂ under 2, or under 5 if that zero is sharp. The strongest peak of energy loss can lie far higher. Over 8 eV ε₁ often grazes zero, so the plasmon can be many eV wide, and another zero could have counted. Its energy hasn't been tested against measurement.", "The remaining notes are on the crystal's structure and ground state.", "Few compounds of Pa have been made, so a missing competing phase is likelier than usual.", "DFT can miss strong correlation in the 5f bands of protactinium, so the real states at the Fermi level may be quite different."], "structure": {"cell": {"a": 3.991, "c": 7.931}, "sites": [["Pa", "2a", 0, 0, 0], ["Cu", "2c", "1/3", "2/3", 0.25], ["Si", "2d", "1/3", "2/3", 0.75]], "relaxed_in": "r²SCAN", "starting_structure": "a calculated one from the Alexandria database"}, "values": {"unscreened_plasma_energy_of_free_electrons_eV": 1.44, "least_unscreened_plasma_energy_over_polarisations_eV": 1.37, "polarisation_of_plasmon_and_onset": "along c", "lowest_plasmon_eV": 15.8, "interband_onset_eV": null, "reflectance_percent": {"450 nm": 49, "550 nm": 52, "633 nm": 54, "650 nm": 55}, "permittivity_at_633_nm": {"ε1": 1.8, "ε2": 23}, "interband_ε2": {"0.5 eV": 66, "0.75 eV": 56, "1 eV": 25, "1.25 eV": 22, "1.5 eV": 27, "2 eV": 23, "3 eV": 10, "5 eV": 9.9}, "colour_CIELAB": {"L*": 78, "a*": 2, "b*": 4, "C*": 4}, "sunlight_absorbed_by_an_opaque_piece_percent": 46, "daylight_through_a_10_nm_film_percent": 23, "width_of_hyperbolic_range_eV": 0.0, "absorption_of_a_small_sphere_in_water_um2_per_um3": {"400 to 700 nm": 16, "700 to 1350 nm": 5.0}, "mean_interband_ε2_from_800_to_2500_nm": 38}, "ground_state": {"method": "r²SCAN", "program": "dft", "energy_above_hull_meV_per_atom": 0, "magnetic_order": "none"}, "notes_on_the_results": {"notes": ["The free electrons' plasma energy is 1.44 eV (1.4 across c and 1.6 along c). The plasmon is given for light polarised along c, where the crystal conducts best. That polarisation's ε₁ first rises through zero at 1.25 eV, but with an ε₂ of 8.2 that is too damped to count as a plasmon. The lowest zero that is sharp, or has little loss, is the plasmon at 15.80 eV.", "Up to 8 eV, the mean ε₂ of the transitions between bands has local peaks of 28 at 1.5 eV and 13 at 6.1 eV. For light polarised along c, the ε₂ of the transitions between bands is already over 1 at 0.3 eV, the lowest energy that is looked at, so no onset is given. A clear window, in which it stays under 1 just above the plasmon, is looked for only where the plasmon lies under 5 eV.", "At 633 nm, depending on the polarisation, it reflects 56% across c and 51% along c, a contrast of 5 points.", "Between 0.5 and 5 eV, a small sphere of it in water absorbs with its most prominent peak at 3.53 eV, where its cross-section for each volume is 37 μm² per μm³ and ε is −0.16 + 6.9i for the polarisation that absorbs most. The sphere's plasmon needs ε₁ near −3.5 and a small ε₂.", "From 2.22 eV to 3.54 eV, ε₁ is negative for one polarisation and positive for another, and that is the widest of several such stretches. But to count as hyperbolic it has to be larger in size than ε₂ in both, and no such range is 0.05 eV wide. Within that stretch it comes nearest at 2.92 eV, where ε is −5.1 + 12i across c and 4.6 + 8.9i along c."]}, "run_times": {"this_property": ["r²SCAN single point with independent-particle optics (6 atoms, 726 k-points, 94 bands, k·p interpolation between the k-points): 46 s on 4 vCPUs (Intel Xeon)."]}}